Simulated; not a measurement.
{"formula": "C12H11NO3S2", "space_group": "P2_1", "property": "spin–orbit splittings at the band edges", "method": {"name": "r²SCAN with spin–orbit coupling", "program": "dft", "known_error": "In our tests on 11 semiconductors with no atom heavier than tellurium, r²SCAN's split-off energies were typically 5% under the measured ones (in Carrier and Wei, arXiv:cond-mat/0403409), while its gaps are usually too narrow, and its spin splittings have had only one test against measurement (Sakano et al., arXiv:1205.3005)."}, "notes": ["The bands, and so the gap, were made self-consistent with spin–orbit coupling, with no atom moved.", "Coordinates of k are in the reciprocal axes of the conventional cell.", "The remaining notes are on the crystal's structure and ground state.", "In a crystal of molecules, the gap in r²SCAN+rVV10 was typically 35 to 45% narrower than by G₀W₀ in our tests."], "structure": {"cell": {"a": 7.045, "b": 12.102, "c": 7.546, "beta": 99.63}, "sites": [["C", "2a", 0.0043, 0, 0.2319], ["C", "2a", 0.0601, 0.247, 0.2337], ["C", "2a", 0.0835, 0.0229, 0.7329], ["C", "2a", 0.1005, 0.584, 0.8628], ["C", "2a", 0.0914, 0.4034, 0.7371], ["C", "2a", 0.1267, 0.5093, 0.3203], ["C", "2a", 0.2565, 0.5775, 0.416], ["C", "2a", 0.2947, 0.5744, 0.9291], ["C", "2a", 0.2881, 0.3904, 0.801], ["C", "2a", 0.3875, 0.4769, 0.8973], ["C", "2a", 0.3889, 0.2848, 0.7716], ["C", "2a", 0.4098, 0.4013, 0.3309], ["H", "2a", 0.0123, 0.337, 0.6614], ["H", "2a", 0.1237, 0.0293, 0.8789], ["H", "2a", 0.1282, 0.0974, 0.6708], ["H", "2a", 0.1567, 0.0105, 0.2816], ["H", "2a", 0.1603, 0.9517, 0.6896], ["H", "2a", 0.2291, 0.6561, 0.4742], ["H", "2a", 0.3705, 0.6422, 1.0029], ["H", "2a", 0.3566, 0.2221, 0.8669], ["H", "2a", 0.3422, 0.253, 0.6361], ["H", "2a", 0.4551, 0.796, 0.2073], ["H", "2a", 0.46, 0.9677, 0.0512], ["O", "2a", -0.0098, 0.1824, 0.0962], ["O", "2a", 0.0701, 0.2318, 0.3912], ["O", "2a", 0.1179, 0.3411, 0.1544], ["N", "2a", 0.2164, 0.4134, 0.277], ["S", "2a", 0.4588, 0.7934, 0.7102], ["S", "2a", 0.4849, 0.5209, 0.4491]], "relaxed_in": "r²SCAN+rVV10", "starting_structure": "a measured one from the Crystallography Open Database"}, "values": {"r²SCAN_gap_without_the_coupling_eV": 3.27, "r²SCAN_gap_with_the_coupling_eV": 3.27, "valence_top_at": "near k = (0.42, 0, −0.42)", "conduction_bottom_at": "near k = (0.5, 0.25, −0.5)", "valence_spin_splitting_meV": 2, "valence_spin_splitting_coefficient_α_eV_Å": "under 0.05", "conduction_spin_splitting_meV": 1}, "ground_state": {"method": "r²SCAN+rVV10", "program": "dft", "energy_above_hull_meV_per_atom": 282, "magnetic_order": "none"}, "notes_on_the_results": {"notes": ["Without the coupling, neither edge is a threefold level that lies clear of the other bands, so no split-off energy is given.", "Spins at the valence edge: the band's two branches lie 2.1 meV apart. The edge lies 0.094 Å⁻¹ from the zone-boundary point k = (0.5, 0, −0.5), where time reversal makes them meet, and under 1 meV higher than the band there. Near that point they have no splitting that is linear in k, or one with a coefficient under 0.05 eV Å. The fit gives about 0.014, which is too small to be resolved here.", "Spins at the conduction edge: the band's two branches lie 1.2 meV apart. The edge lies 0.130 Å⁻¹ from the zone-boundary point k = (0.5, 0, −0.5), where time reversal makes them meet, and 1.5 meV lower than the band there. That is more than the splitting, so the edge has been moved by something else, and no linear coefficient describes it.", "The remaining notes are on the crystal's structure and ground state.", "Its volume ends 7% smaller than in the measured structure from which it began. The calculation leaves out thermal and zero-point expansion."]}, "run_times": {"this_property": ["r²SCAN single point, 2 runs (58 atoms): 18 s (20 k-points) and 67 s (60 k-points) on 16 vCPUs (Intel Xeon).", "r²SCAN single point with band energies, 2 runs (58 atoms, 20 k-points): 26 s (bands at 33 k-points) and 69 s (bands at 70 k-points) on 16 vCPUs (Intel Xeon).", "r²SCAN+SOC single point with band energies (58 atoms, 20 k-points, with a search for the band edges over many further k-points): 1.7 min on 16 vCPUs (AMD EPYC).", "Together these used 75 vCPU-minutes."]}}